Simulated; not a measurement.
{"formula": "Na2AgPdO4", "space_group": "P2/m", "property": "effective masses", "method": {"name": "r²SCAN without spin–orbit coupling or phonons, as the bare bands' conductivity masses, averaged over each edge's carriers at 300 K", "program": "The DFT code and BoltzTraP2 26.3.1"}, "notes": ["A carrier's mass is the harmonic mean over directions.", "The distance to the next band is the least at one k-point, among the states within 0.1 eV of the edge.", "The moments are held in their order, which a real crystal may have lost at 300 K. Another order, even of nearly the same energy, can halve or double a heavy mass.", "The magnetic cell is 4 times as large as the crystal's primitive cell. That folds the bands, so the next band can be the same one, brought from another wavevector.", "The remaining notes are on the crystal's structure and ground state.", "A non-collinear magnetic order, of which none was calculated, may be lower.", "r²SCAN can choose the wrong magnetic order, or give one to a crystal that really has none."], "caution": "Some of these results are doubtful; see the notes after them.", "values": {"electron_mass_mₑ": 4.6, "electron_masses_by_direction_mₑ": {"at 9° from c": 2.4, "along b": 7.5, "at 9° from the normal to the bc plane": 10}, "electron_density_of_states_mass_mₑ": 5.7, "effective_density_of_conduction_states_at_300_K_per_cm3": 3.4e+20, "distance_to_the_next_conduction_band_of_its_spin_eV": 0.14, "hole_mass_mₑ": 4.8, "hole_masses_by_direction_mₑ": {"along b": 3.1, "at 7° from the normal to the ab plane": 4.3, "at 7° from a": 15}, "hole_density_of_states_mass_mₑ": 7.1, "effective_density_of_valence_states_at_300_K_per_cm3": 4.7e+20, "distance_to_the_next_valence_band_of_its_spin_eV": 0.01}, "structure": {"cell": {"a": 5.746, "b": 3.079, "c": 6.139, "beta": 117.75}, "sites": [["Na", "1a", 0, 0, 0], ["Na", "1h", 0.5, 0.5, 0.5], ["Ag", "1c", 0, 0, 0.5], ["Pd", "1e", 0.5, 0.5, 0], ["O", "2m", 0.4573, 0, 0.1958], ["O", "2n", 0.1083, 0.5, 0.7732]], "relaxed_in": "r²SCAN", "starting_structure": "a calculated one from the Alexandria database"}, "ground_state": {"method": "r²SCAN", "program": "dft", "energy_above_hull_meV_per_atom": 40, "magnetic_order": "antiferromagnetic"}, "notes_on_the_results": {"notes": ["The gap of these bands, 0.53 eV, is well under HSE06's, 1.85, so their edges may be other states than the real ones, or have other shapes.", "The remaining notes are on the crystal's structure and ground state.", "In its magnetic order, a distortion shifts atoms by up to 0.03 Å, which is averaged out in the structure that is given.", "Without a U, the gap in r²SCAN of a compound with moments on an open d shell can be several times too narrow."], "on_the_method": {"known_error": "We have no test on magnets or on bands as narrow as its electrons' and holes', whose masses depend strongly on the functional, and whose real carriers often hop as small polarons."}}, "run_times": {"this_property": ["r²SCAN single point with band energies, 6 runs (32 atoms, 256 k-points, spin-polarised): from 34 s (bands at 2 k-points) to 3.1 min (bands at 291 k-points) on 16 vCPUs, summing to 11 min.", "BoltzTraP2, band interpolation and Boltzmann transport (32 atoms, 12 bands, 459 irreducible k-points): 4 s on 4 vCPUs (AMD EPYC).", "Together these used 2.9 vCPU-hours."]}}